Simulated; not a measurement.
{"material": "amorphous Zr₀.₈Si₀.₂O₂ on GaN", "family": "amorphous insulators on GaN and silicon carbide", "design": {"channel": "GaN", "host": "Zr", "guest": "Si", "share": 0.2, "nitrogen": 0}, "what": "one cell of amorphous Zr₀.₈Si₀.₂O₂", "formula": "Zr28O70Si7", "method": "Quenched from the melt with the learned potential PET-MAD, which also gave the vibrations, and relaxed with its cell in r²SCAN (our DFT code). The gap with vibrations is from one snapshot, so its difference from the gap at rest is noisy. A gap is at Γ. It passes over one filled level for every 20 anions, and up to as many empty ones that are spread over fewer than ten atoms. The optical permittivity is from r²SCAN in VASP.", "check_against_measurements": {"summary": "Barriers for holes were compared with 18 photoemission values from three groups, mostly of simple oxides on GaN. A change of insulator within one group's values was 0.63 eV off, against 1.03 eV for predicting no change, but among the metal oxides alone it was hardly better than predicting no change. Barriers for electrons failed the same check (1.6 eV off, no better than no change), and oxynitrides, the interface's own dipole and the other properties are unchecked.", "properties": {"barrier for holes": {"bar": "missed, with an error in a change of 0.63 eV, where 0.5 was allowed and predicting no change gives 1.03", "least_change_taken_as_resolved": "0.65 eV"}}, "failed": {"barrier for electrons": "an error in a change of 1.63 eV, against a bar of 0.50 and 1.60 for predicting no change"}}, "known_limit": "Against 12 measured cases on GaN and SiC, ten of this method's conduction edges were within about 0.8 eV, as often high as low. MgO's was about 3 eV too low, and that of an oxide of Al and Ti 1.5 eV too high. So a change in the barrier for electrons between insulators was no better than predicting none.", "caveats": ["By our own rule, a cell is partly crystallised if its cations' strongest Bragg peak is over half a perfect crystal's. Glassy ones have 0.15 to 0.4 of it, and some lie between.", "The hybrid's gaps of these glasses can miss those of real films by about 2 eV either way. Silica's is 9.9 eV against a measured 8.9 (Afanas'ev and Stesmans, 2000), and MgO's barriers on GaN are 2.3 eV for holes and 0.1 for electrons, against a measured 1.2 and 2.8 (Supardan and colleagues, 2019)."], "quench_ps": 13.8, "partly_crystallised": false, "density_g_cm3": 4.665, "optical_permittivity_zz": 4.029, "gap_ev": {"r2scan": 4.486, "hse06": 5.59, "dielectric_dependent_pbe0": 6.344, "dielectric_dependent_pbe0_with_vibrations": 5.968}, "cations": {"Si": {"anions_around": 4.143, "median_bond_angstrom": 1.642}, "Zr": {"anions_around": 6.5, "median_bond_angstrom": 2.132}}, "largest_force_left_ev_angstrom": 0.052, "structure_from_learned_potential": {"lattice_angstrom": [[11.158, 0.0, 0.0], [0.0, 11.158, 0.0], [0.0, 0.0, 11.158]], "sites_fractional": [["O", 0.2071, 0.0073, 0.0608], ["Zr", 0.0293, 0.9911, 0.6102], ["Zr", 0.3498, 0.9562, 0.172], ["O", 0.0741, 0.7476, 0.4018], ["Si", 0.1432, 0.7736, 0.815], ["O", 0.0302, 0.3911, 0.3295], ["O", 0.4121, 0.3619, 0.1407], ["Si", 0.7998, 0.1887, 0.0836], ["O", 0.4152, 0.6337, 0.7573], ["O", 0.7235, 0.5053, 0.7472], ["Zr", 0.8888, 0.7539, 0.4225], ["O", 0.2972, 0.4646, 0.3081], ["O", 0.7938, 0.7482, 0.7672], ["Zr", 0.8272, 0.4324, 0.4042], ["O", 0.1078, 0.5896, 0.1967], ["O", 0.27, 0.6409, 0.4448], ["O", 0.1146, 0.1625, 0.2365], ["O", 0.6752, 0.2861, 0.6833], ["O", 0.8888, 0.55, 0.0272], ["Zr", 0.4138, 0.7042, 0.9425], ["O", 0.8421, 0.0857, 0.1836], ["O", 0.6546, 0.4464, 0.4054], ["Zr", 0.0001, 0.4292, 0.1383], ["O", 0.7798, 0.7385, 0.0418], ["O", 0.0976, 0.8902, 0.7413], ["O", 0.3107, 0.5112, 0.9442], ["O", 0.2062, 0.8595, 0.2362], ["Zr", 0.5144, 0.2678, 0.0195], ["O", 0.4401, 0.8636, 0.0485], ["O", 0.3094, 0.7859, 0.5954], ["O", 0.1752, 0.3755, 0.1213], ["Zr", 0.4124, 0.8727, 0.7085], ["Zr", 0.2558, 0.2696, 0.5957], ["Zr", 0.582, 0.8479, 0.3989], ["O", 0.7477, 0.0517, 0.588], ["O", 0.1808, 0.4567, 0.548], ["O", 0.9771, 0.9119, 0.1168], ["O", 0.5977, 0.1571, 0.8904], ["Zr", 0.0373, 0.2129, 0.4009], ["O", 0.5212, 0.8225, 0.8404], ["Zr", 0.1176, 0.5509, 0.3989], ["O", 0.4083, 0.8778, 0.3461], ["O", 0.9247, 0.2718, 0.1008], ["O", 0.9528, 0.0557, 0.4379], ["O", 0.9312, 0.0897, 0.7347], ["O", 0.763, 0.9178, 0.3452], ["Zr", 0.5514, 0.9827, 0.9348], ["Si", 0.2666, 0.3947, 0.8673], ["O", 0.4578, 0.623, 0.1179], ["O", 0.715, 0.7481, 0.4925], ["Zr", 0.5329, 0.4921, 0.7597], ["Zr", 0.763, 0.6353, 0.8895], ["O", 0.424, 0.0974, 0.041], ["O", 0.2599, 0.7, 0.0643], ["Zr", 0.7882, 0.8941, 0.1554], ["Zr", 0.2394, 0.8298, 0.4249], ["O", 0.1236, 0.3831, 0.8508], ["Zr", 0.2845, 0.5934, 0.6283], ["O", 0.8691, 0.3192, 0.7966], ["O", 0.4589, 0.4964, 0.5737], ["Zr", 0.2728, 0.1023, 0.9101], ["Zr", 0.4811, 0.4733, 0.4038], ["O", 0.0865, 0.146, 0.9354], ["O", 0.9057, 0.8614, 0.5718], ["O", 0.2112, 0.1687, 0.7431], ["Zr", 0.2838, 0.2807, 0.25], ["Zr", 0.7716, 0.0894, 0.4185], ["O", 0.3272, 0.4037, 0.7318], ["O", 0.3892, 0.1507, 0.5392], ["Si", 0.7839, 0.3817, 0.695], ["O", 0.6876, 0.9698, 0.7969], ["O", 0.4589, 0.2911, 0.3722], ["Zr", 0.0319, 0.0845, 0.0966], ["Si", 0.453, 0.1477, 0.4078], ["O", 0.0683, 0.7562, 0.939], ["Si", 0.8159, 0.6182, 0.1436], ["Zr", 0.7479, 0.1401, 0.7823], ["Zr", 0.0331, 0.235, 0.7855], ["O", 0.6761, 0.2563, 0.1073], ["O", 0.2844, 0.8076, 0.8485], ["O", 0.8459, 0.2514, 0.3817], ["O", 0.1743, 0.974, 0.5048], ["Zr", 0.7321, 0.8676, 0.6498], ["O", 0.9324, 0.5827, 0.4487], ["O", 0.5765, 0.0668, 0.396], ["Zr", 0.2891, 0.5284, 0.1298], ["O", 0.6752, 0.5797, 0.1641], ["O", 0.2169, 0.2596, 0.4174], ["O", 0.5294, 0.3853, 0.8914], ["O", 0.5884, 0.6126, 0.9014], ["Si", 0.5659, 0.6634, 0.205], ["O", 0.6176, 0.7996, 0.2174], ["O", 0.5195, 0.6471, 0.3433], ["O", 0.8622, 0.5028, 0.2337], ["O", 0.1503, 0.6531, 0.7327], ["O", 0.3982, 0.0233, 0.8056], ["O", 0.0699, 0.2191, 0.5863], ["O", 0.3222, 0.2742, 0.9325], ["Zr", 0.0996, 0.7641, 0.1162], ["O", 0.8612, 0.4043, 0.5784], ["O", 0.831, 0.132, 0.954], ["O", 0.6673, 0.9779, 0.0663], ["O", 0.8756, 0.7255, 0.2338], ["O", 0.3685, 0.1086, 0.2881], ["O", 0.5511, 0.8782, 0.5842]]}, "structure_after_r2scan": {"lattice_angstrom": [[11.03, 0.232, 0.231], [0.232, 11.33, -0.215], [0.231, -0.215, 11.039]], "sites_fractional": [["O", 0.2161, 0.0217, 0.0736], ["Zr", 0.0165, 0.9671, 0.6259], ["Zr", 0.3498, 0.9646, 0.1839], ["O", 0.073, 0.7462, 0.3714], ["Si", 0.1275, 0.7745, 0.8454], ["O", 0.0308, 0.392, 0.3248], ["O", 0.4282, 0.3674, 0.1511], ["Si", 0.8122, 0.2148, 0.0486], ["O", 0.4075, 0.6377, 0.7672], ["O", 0.7041, 0.477, 0.6687], ["Zr", 0.884, 0.7557, 0.404], ["O", 0.2862, 0.4532, 0.325], ["O", 0.8113, 0.7047, 0.7368], ["Zr", 0.8276, 0.4329, 0.3532], ["O", 0.1224, 0.5756, 0.1952], ["O", 0.2562, 0.6414, 0.4515], ["O", 0.1076, 0.1704, 0.2608], ["O", 0.7447, 0.2425, 0.6288], ["O", 0.8936, 0.549, 0.9944], ["Zr", 0.4023, 0.7118, 0.9526], ["O", 0.8481, 0.0808, 0.0909], ["O", 0.6542, 0.4554, 0.3978], ["Zr", 0.0292, 0.4309, 0.1009], ["O", 0.7774, 0.7437, 0.0353], ["O", 0.067, 0.8821, 0.7725], ["O", 0.3038, 0.5164, 0.9652], ["O", 0.2094, 0.8808, 0.2543], ["Zr", 0.5157, 0.2709, 0.0093], ["O", 0.4374, 0.8683, 0.0526], ["O", 0.2947, 0.7793, 0.6101], ["O", 0.1962, 0.3631, 0.1284], ["Zr", 0.404, 0.8579, 0.7202], ["Zr", 0.2428, 0.287, 0.6143], ["Zr", 0.5868, 0.8788, 0.4066], ["O", 0.737, 0.0144, 0.5984], ["O", 0.1638, 0.4693, 0.5554], ["O", 0.9882, 0.9216, 0.1575], ["O", 0.6007, 0.141, 0.882], ["Zr", 0.0225, 0.2416, 0.4328], ["O", 0.5253, 0.8138, 0.8441], ["Zr", 0.1097, 0.5466, 0.3964], ["O", 0.409, 0.8818, 0.3668], ["O", 0.9325, 0.2804, 0.1006], ["O", 0.9476, 0.0815, 0.4759], ["O", 0.9353, 0.0967, 0.7355], ["O", 0.7706, 0.9382, 0.3351], ["Zr", 0.5548, 0.9745, 0.9424], ["Si", 0.2537, 0.4027, 0.8918], ["O", 0.4902, 0.6185, 0.0769], ["O", 0.7099, 0.7577, 0.4772], ["Zr", 0.53, 0.4926, 0.7507], ["Zr", 0.7985, 0.5692, 0.8333], ["O", 0.4266, 0.1085, 0.0443], ["O", 0.2763, 0.7065, 0.1041], ["Zr", 0.7969, 0.8953, 0.139], ["Zr", 0.242, 0.8225, 0.4306], ["O", 0.1051, 0.3913, 0.9107], ["Zr", 0.2677, 0.5959, 0.6387], ["O", 0.8885, 0.3943, 0.7619], ["O", 0.4396, 0.4909, 0.5763], ["Zr", 0.2716, 0.1138, 0.919], ["Zr", 0.4773, 0.4614, 0.4023], ["O", 0.0799, 0.142, 0.9481], ["O", 0.9056, 0.8436, 0.568], ["O", 0.2016, 0.1889, 0.7632], ["Zr", 0.2758, 0.279, 0.2637], ["Zr", 0.7725, 0.101, 0.4412], ["O", 0.2921, 0.4188, 0.748], ["O", 0.3827, 0.1642, 0.5583], ["Si", 0.8071, 0.3707, 0.6422], ["O", 0.7155, 0.9462, 0.8166], ["O", 0.4603, 0.2865, 0.3803], ["Zr", 0.0388, 0.0885, 0.1196], ["Si", 0.446, 0.1519, 0.4243], ["O", 0.0674, 0.7555, 0.9793], ["Si", 0.8241, 0.6256, 0.1159], ["Zr", 0.7456, 0.1152, 0.7663], ["Zr", 0.0155, 0.2433, 0.8072], ["O", 0.6807, 0.2699, 0.09], ["O", 0.2688, 0.8128, 0.8678], ["O", 0.832, 0.2426, 0.3526], ["O", 0.1653, 0.9589, 0.5245], ["Zr", 0.7261, 0.8381, 0.6602], ["O", 0.9152, 0.5861, 0.4285], ["O", 0.574, 0.0718, 0.4165], ["Zr", 0.3195, 0.5295, 0.1534], ["O", 0.6926, 0.5809, 0.1723], ["O", 0.2078, 0.2626, 0.4356], ["O", 0.5324, 0.368, 0.8628], ["O", 0.6269, 0.5848, 0.8695], ["Si", 0.5661, 0.6544, 0.195], ["O", 0.604, 0.7849, 0.242], ["O", 0.4672, 0.602, 0.2919], ["O", 0.8874, 0.5096, 0.1997], ["O", 0.1363, 0.6535, 0.7602], ["O", 0.3916, 0.0132, 0.8147], ["O", 0.061, 0.2548, 0.6174], ["O", 0.3261, 0.2828, 0.9351], ["Zr", 0.1015, 0.7641, 0.158], ["O", 0.8908, 0.3825, 0.521], ["O", 0.8335, 0.2186, 0.9013], ["O", 0.6476, 0.9736, 0.0882], ["O", 0.8904, 0.7263, 0.213], ["O", 0.3677, 0.1093, 0.3052], ["O", 0.5438, 0.869, 0.5958]]}, "run_times": ["r²SCAN and HSE06 on the channel's crystal in our DFT code (4 atoms): 11 s on 16 vCPUs (Intel Xeon).", "melt, quench and vibrations of the glass with PET-MAD, 6 runs (105 atoms): 1,976 to 2,163 s each on 4 vCPUs (AMD EPYC).", "r²SCAN relaxation of the glass in our DFT code, 6 runs (105 atoms): 172 to 545 s each on 16 vCPUs (AMD EPYC, Intel Xeon).", "levels of the glass in our DFT code, once with HSE06 and twice with dielectric-dependent PBE0, 6 runs (105 atoms): 219 to 463 s each on 16 vCPUs (AMD EPYC, Intel Xeon).", "melt and quench of the insulator on the channel with PET-MAD, 10 runs (282 atoms): 1,074 to 4,193 s each on 16 vCPUs (AMD EPYC, Intel Xeon).", "r²SCAN relaxation of the stack in our DFT code, 10 runs (372 atoms): 355 to 721 s each on 16 vCPUs (AMD EPYC, Intel Xeon)."]}